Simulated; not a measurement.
{"formula": "MgCoO2", "space_group": "P2_1/m", "property": "electronic permittivity and Born charges", "method": {"name": "HSE06 perturbation theory, with the ions held, on the structure from r²SCAN+U (U = 2.3 eV on Co), in its magnetic order", "program": "dft", "known_error": "In our tests of HSE06 on 15 magnetic insulators, beside four in which it gave no value or didn't finish, the electronic permittivity was typically 6% from the measured one, and no crystal's mean error was much over 10%, except in two compounds of Eu, whose values were 20 and 51% too high."}, "notes": ["The indices and the reflectance, at normal incidence, hold well below the gap and above the vibrations, and the polarisability is by Clausius and Mossotti's relation. A single permittivity is a mean over directions, and the single index and the reflectance follow from the mean electronic permittivity. The principal indices are listed lowest first, and the birefringence is their spread.", "Tensors have x along a and y in the plane of a and b, and a Born tensor is that of the atom at its site's listed position, with a row for each direction of the field. An element's sites are numbered in the structure's order.", "The structure's stability wasn't tested in HSE06.", "The remaining notes are on the crystal's structure and ground state.", "In our tests on oxides, the gap in r²SCAN with a U missed measured ones by 0.5 eV on average, and was about as often too wide as too narrow.", "r²SCAN+U can choose the wrong magnetic order, or give one to a crystal that really has none."], "values": {"electronic_permittivity": 3.83, "refractive_index": 1.96, "principal_refractive_indices": [1.932, 1.962, 1.977], "birefringence": 0.045, "reflectance_below_the_gap": 0.105, "electronic_polarisability_Å3_per_formula_unit": 4.4, "electronic_permittivity_tensor": [[3.75, 0, -0.05], [0, 3.91, 0], [-0.05, 0, 3.83]], "born_charges_e": [{"site": "Mg1", "mean": 2.16, "tensor": [[2.47, 0, 0.1], [0, 2.04, 0], [0.07, 0, 1.98]]}, {"site": "Mg2", "mean": 2.14, "tensor": [[2.19, 0, 0.02], [0, 2.03, 0], [0, 0, 2.21]]}, {"site": "Co1", "mean": 2.07, "tensor": [[2.07, 0, 0], [0, 2.16, 0], [-0.02, 0, 1.97]]}, {"site": "Co2", "mean": 2.06, "tensor": [[1.85, 0, -0.12], [0, 2.14, 0], [-0.07, 0, 2.19]]}, {"site": "O1", "mean": -2.12, "tensor": [[-2.25, 0, -0.29], [0, -1.89, 0], [-0.15, 0, -2.21]]}, {"site": "O2", "mean": -2.11, "tensor": [[-2.06, 0, 0.1], [0, -2.09, 0], [-0.02, 0, -2.18]]}, {"site": "O3", "mean": -2.09, "tensor": [[-2.02, 0, 0.23], [0, -2.28, 0], [0.17, 0, -1.96]]}, {"site": "O4", "mean": -2.12, "tensor": [[-2.25, 0, -0.05], [0, -2.1, 0], [0.01, 0, -2.01]]}]}, "structure": {"cell": {"a": 7.312, "b": 2.997, "c": 7.345, "beta": 109.43}, "sites": [["Mg", "2e", 0.0616, 0.25, 0.1891], ["Mg", "2e", 0.8117, 0.25, 0.4344], ["Co", "2e", 0.3124, 0.25, 0.94], ["Co", "2e", 0.5637, 0.25, 0.6857], ["O", "2e", 0.0603, 0.25, 0.685], ["O", "2e", 0.3072, 0.25, 0.439], ["O", "2e", 0.5646, 0.25, 0.1895], ["O", "2e", 0.8178, 0.25, 0.936]], "relaxed_in": "r²SCAN+U (U = 2.3 eV on Co)", "starting_structure": "a calculated one from the Materials Project"}, "ground_state": {"method": "r²SCAN+U", "program": "dft", "energy_above_hull_meV_per_atom": 4, "magnetic_order": "antiferromagnetic"}, "run_times": {"this_property": ["HSE06 single point (32 atoms, 16 k-points, spin-polarised): 7.9 min on 16 vCPUs (Intel Xeon).", "HSE06 DFPT permittivity and Born charges with their ground state (32 atoms, 16 k-points, further k-points of its own for the field's response, spin-polarised): 16 min on 32 vCPUs (Intel Xeon).", "Together these used 10 vCPU-hours."]}}